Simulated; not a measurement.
{"formula": "Rb2KPaI8", "space_group": "P-1", "property": "relaxed structure and formation energy", "method": {"name": "r²SCAN+rVV10", "program": "dft", "known_error": "On compounds of Pa to Cm in our tests, with or without rVV10, it missed over 50 measured formation enthalpies by 0.07 to 0.08 eV per atom and 147 volumes by 2.2% on average. Its competing phases and elements may have used any of our builds. Put on one zero, their energies agreed within 0.13 meV per atom in nine of ten, but about one magnetic run in fifty ended in another state."}, "notes": ["The values with spin–orbit coupling rest on a further run, with no atom moved. All the others leave it out. With Pa to Cm we haven't tested the coupling's effect on the formation energy against measurement, and it can differ much between functionals and between programs.", "The hull is built from a list of measured and predicted phases of these elements, in the same method. Most of those were relaxed by a learned potential and then loosely by DFT, which in a few left the potential's cell as it was.", "In our tests the cohesive energies of Th to Cm missed by up to 1 eV per atom.", "A label such as I1 counts that element's sites, in the structure's order.", "Our list of phases has no other structure of this formula, so none was compared.", "Few compounds of Pa have been made, so a missing competing phase is likelier than usual.", "Protactinium has no stable isotope, so this crystal is radioactive.", "Where empty 5f levels set the gap, that in r²SCAN+rVV10 can be far narrower than a hybrid functional's, and we haven't tested it against measurement.", "With spin–orbit coupling a gap in r²SCAN+rVV10 is usually too narrow, so it needn't be nearer the real one than the gap without."], "caution": "Some of these results are doubtful; see the notes after them.", "values": {"formation_energy_eV_per_atom": -1.351, "energy_above_hull_meV_per_atom": 27, "cohesive_energy_eV_per_atom": 3.11, "band_gap_eV": 1.07, "gap_is_direct": true, "least_direct_gap_eV": 1.07, "density_g_per_cm3": 4.39, "volume_Å3_per_atom": 45.86, "magnetic_order": "none", "formation_energy_with_spin_orbit_eV_per_atom": -1.35, "band_gap_with_spin_orbit_eV": 0.83, "least_direct_gap_with_spin_orbit_eV": 0.83, "dimensions_of_bonding": 3, "is_polar": false, "nearest_neighbours_Å": {"Pa–I": 2.93, "K–I": 3.33, "Rb–I": 3.51}, "neighbours": {"Rb": "7 I at 3.51 to 3.78 Å", "K": "6 I (2 at 3.33, 2 at 3.76 and 2 at 3.87 Å, the nearest two 180° apart) [2 more I at 4.48 Å]", "Pa": "6 I (2 at 2.93, 2 at 2.94 and 2 at 2.98 Å) [PaI₆ octahedron]", "I1 and I3": "1 Pa at 2.94 to 2.98 Å, 1 Rb at 3.72 to 3.75 Å and 1 K at 3.76 to 3.87 Å", "I2": "1 K at 3.33 Å and 3 Rb (1 at 3.51, 1 at 3.60 and 1 at 3.70 Å)", "I4": "1 Pa at 2.93 Å and 2 Rb at 3.74 and 3.78 Å"}, "lowest_mixture_of_other_formulas": [{"formula": "RbPaI6", "space_group": "C2/m", "share_of_atoms": 0.667, "formation_energy_eV_per_atom": -1.217, "structure_is_from": "Alexandria"}, {"formula": "KI", "space_group": "Fm-3m", "share_of_atoms": 0.167, "formation_energy_eV_per_atom": -1.693, "structure_is_from": "the Materials Project"}, {"formula": "RbI", "space_group": "Fm-3m", "share_of_atoms": 0.167, "formation_energy_eV_per_atom": -1.71, "structure_is_from": "the Materials Project"}], "energy_above_that_mixture_meV_per_atom": 27}, "structure": {"cell": {"a": 7.161, "b": 8.322, "c": 10.333, "alpha": 94.75, "beta": 112.66, "gamma": 100.67}, "sites": [["Rb", "2i", 0.1817, 0.5513, 0.81], ["K", "1a", 0, 0, 0], ["Pa", "1b", 0, 0, 0.5], ["I", "2i", 0.2226, 0.8433, 0.3581], ["I", "2i", 0.2771, 0.3898, 0.1267], ["I", "2i", 0.3242, 1.0018, 0.7877], ["I", "2i", 0.2312, 0.3291, 0.4995]], "relaxed_in": "r²SCAN+rVV10", "before_relaxation": {"source": "a calculated one from the Alexandria database", "space_group": "P-1", "cell": {"a": 7.03, "b": 9.342, "c": 10.383, "alpha": 98.28, "beta": 100.57, "gamma": 98.76}, "sites": [["Rb", "2i", 0.2133, 0.5265, 0.8135], ["K", "1a", 0, 0, 0], ["Pa", "1b", 0, 0, 0.5], ["I", "2i", 0.18, 0.8349, 0.3043], ["I", "2i", 0.2414, 0.3573, 0.1053], ["I", "2i", 0.2747, 0.9239, 0.7238], ["I", "2i", 0.2811, 0.269, 0.5046]]}}, "notes_on_the_results": {"notes": ["DFT reaches this structure both by itself and after a learned potential has taken the relaxation's first steps. No distortion of lower symmetry was looked for, except any that an order of spins or orbitals brings, so the crystal may be unstable against one.", "The crystal's relaxation moved far from the starting structure.", "The formation energy is relative to bcc Rb, bcc K, tetragonal Pa and solid I₂.", "No moments survive from a start with parallel spins.", "The band gap is direct, at the zone-boundary point k = (0.5, 0, −0.5). The conduction bands are as low at the zone-boundary point k = (0.5, 0, 0), to within 0.01 eV. Here k is in the reciprocal axes of the conventional cell."]}, "run_times": {"relaxation_and_ground_state": ["The learned potential PET-MAD, first guess at the structure, which DFT may not use (12 atoms): 9 s on 4 vCPUs (AMD EPYC).", "r²SCAN+rVV10 single point, 2 runs (12 atoms, 16 k-points, spin-polarised): 20 to 23 s each on 16 vCPUs (Intel Xeon).", "r²SCAN+rVV10 single point (12 atoms, 12 k-points): 22 s on 4 vCPUs (Intel Xeon).", "r²SCAN+rVV10 relaxation, 5 runs (12 atoms): from 10 s (12 k-points, 2 steps) to 49 s (16 k-points, 13 steps) on 16 vCPUs (Intel Xeon), summing to 2.1 min.", "r²SCAN+rVV10 single point with band energies, 2 runs (12 atoms, 18 k-points): 14 s (bands at 59 k-points) and 28 s (bands at 77 k-points) on 16 vCPUs (Intel Xeon).", "r²SCAN+rVV10+SOC single point with band energies, 2 runs (12 atoms, 12 k-points): 34 s (bands at 14 k-points) and 47 s (with a search for the band edges over many further k-points) on 16 vCPUs (Intel Xeon).", "Together these used 81 vCPU-minutes."]}}